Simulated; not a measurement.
{"formula": "Ba3Si6O9N4", "space_group": "P3", "property": "lattice thermal conductivity", "of": {"temperature_K": 600}, "method": {"name": "the phonons' Boltzmann equation with three-phonon, four-phonon and isotope scattering, and wave-like tunnelling between branches, on forces from r²SCAN", "program": "The DFT code, phono3py 4.13 and FourPhonon 1.3, with our own scripts for the force constants", "known_error": "In our test of r²SCAN near 300 K on 44 crystals that are bonded in three dimensions, it lay typically 13% above single crystals' measured values and 50% above polycrystals', and one in ten was off by a factor of 2."}, "notes": ["The crystal is taken as perfectly ordered, and any mixing of its elements on one kind of site, as in a solid solution, would usually lower the conductivity, and greatly if their masses differ widely.", "The conductivity is a mean over directions, for the perfect lattice as it is at 0 K, whether or not that survives to this temperature.", "The force constants were fitted to the forces in 92 randomly displaced supercells, with Born charges found by perturbation theory with r²SCAN.", "The strongest bonds set the cubic forces' share, which says little of a loosely held atom.", "The carriers' medians are weighted by the heat that each mode carries, and that of the free path needn't be the product of the other two. These medians follow whichever modes still carry the heat, so more scattering can raise them.", "Branches are counted from the lowest at each wavevector.", "The phonons' mesh has 343 wavevectors, and a listed mode's share of the heat is that of all its equivalent wavevectors together. The modes nearest Γ also stand for the longer waves that the mesh misses, so their shares, and those of the lowest frequencies, depend on the mesh.", "Tunnelling between branches is in the conductivity, and is left out of the shares of the heat and of the medians.", "The grains' walls are taken to scatter every phonon. The values by axis within one grain have the bulk crystal's tunnelling.", "An element's sites are numbered in the order in which the structure lists them.", "Wavevectors q are in the reciprocal axes of the conventional cell.", "The remaining notes are on the crystal's structure and ground state.", "The gap in r²SCAN is typically 20 to 30% too narrow, by our tests."], "values": {"conductivity_W_per_m_K": 2.1, "conductivity_by_axis_W_per_m_K": {"a": 2.4, "b": 2.4, "c": 1.5}, "isotopically_pure_conductivity_W_per_m_K": 2.1, "conductivity_in_100_nm_grains_W_per_m_K": 1.7, "conductivity_by_axis_within_one_100_nm_grain_W_per_m_K": {"a": 2.0, "b": 2.0, "c": 1.2}, "frequency_below_which_heat_is_carried_in_100_nm_grains_cm-1": {"50%": 61, "90%": 591}, "percent_of_heat_by_the_lowest_three_branches_in_100_nm_grains": 56, "lattice_thermal_diffusivity_mm2_per_s": 0.81, "isochoric_heat_capacity_MJ_per_m3_K": 2.55, "heat_carriers": {"median_free_path_nm": 13, "median_speed_km_per_s": 2.7, "median_lifetime_ps": 4.5, "percent_of_heat_capacity_that_carries_half_the_heat": 0.49}, "frequency_below_which_heat_is_carried_cm-1": {"50%": 53, "90%": 515}, "percent_of_heat_by_frequency_cm-1": {"0 to 100": 70, "100 to 200": 10, "200 to 300": 4, "300 to 400": 3, "400 to 500": 3, "500 to 600": 3, "600 to 700": 2, "700 to 800": 2, "over 800": 4}, "percent_of_heat_by_branch": {"1": 23, "2": 23, "3": 19, "4": 2, "5": 1, "6": 1, "7 to 66": 31}, "modes_that_carry_the_most_heat": [{"branch": 3, "at": "q = (1/7, 0, 0)", "equivalent_wavevectors": 6, "frequency_cm-1": 48, "speed_km_per_s": 5.1, "lifetime_ps": 9.8, "percent_of_heat": 7.3}, {"branch": 1, "at": "q = (1/7, 0, 0)", "equivalent_wavevectors": 6, "frequency_cm-1": 23, "speed_km_per_s": 2.9, "lifetime_ps": 24, "percent_of_heat": 6.0}, {"branch": 2, "at": "q = (1/7, 0, 0)", "equivalent_wavevectors": 6, "frequency_cm-1": 32, "speed_km_per_s": 3.9, "lifetime_ps": 13, "percent_of_heat": 5.9}, {"branch": 3, "at": "q = (0, 0, 1/7)", "equivalent_wavevectors": 2, "frequency_cm-1": 38, "speed_km_per_s": 5.3, "lifetime_ps": 21, "percent_of_heat": 5.8}, {"branch": 2, "at": "q = (0, 1/7, 1/7)", "equivalent_wavevectors": 6, "frequency_cm-1": 39, "speed_km_per_s": 4.0, "lifetime_ps": 9.0, "percent_of_heat": 3.5}, {"branch": 2, "at": "q = (1/7, 0, 1/7)", "equivalent_wavevectors": 6, "frequency_cm-1": 35, "speed_km_per_s": 3.5, "lifetime_ps": 12, "percent_of_heat": 3.5}, {"branch": 1, "at": "q = (0, 1/7, 1/7)", "equivalent_wavevectors": 6, "frequency_cm-1": 34, "speed_km_per_s": 2.7, "lifetime_ps": 16, "percent_of_heat": 2.9}, {"branch": 1, "at": "q = (1/7, 0, 1/7)", "equivalent_wavevectors": 6, "frequency_cm-1": 33, "speed_km_per_s": 2.7, "lifetime_ps": 15, "percent_of_heat": 2.7}], "heat_capacity_weighted_anharmonic_linewidth_percent_of_frequency": 3.2, "cubic_forces_at_classical_thermal_displacements_percent_of_harmonic": 19, "four_phonon_percent_of_heat_carrying_phonons_scattering": 12, "tunnelling_percent_of_conductivity": 28}, "structure": {"cell": {"a": 7.256, "c": 6.796}, "sites": [["Ba", "1a", 0, 0, 0], ["Ba", "1b", "1/3", "2/3", 0.1277], ["Ba", "1c", "2/3", "1/3", 0.1891], ["Si", "3d", 0.0403, 0.7868, 0.4843], ["Si", "3d", 0.451, 0.0738, 0.6962], ["O", "3d", 0.0097, 0.7205, 0.257], ["O", "3d", 0.1188, 0.4107, 0.5447], ["O", "3d", 0.3924, 0.016, 0.9226], ["N", "1a", 0, 0, 0.5333], ["N", "3d", 0.4251, 0.2942, 0.6319]], "relaxed_in": "r²SCAN", "starting_structure": "a calculated one from the Materials Project"}, "ground_state": {"method": "r²SCAN", "program": "dft", "energy_above_hull_meV_per_atom": 0, "magnetic_order": "none"}, "notes_on_the_results": {"notes": ["The conductivity would be 10% higher without four-phonon scattering, and unchanged in the relaxation-time approximation.", "Our own correction for the longest sound waves, which phono3py's mesh samples poorly, gives 13% of the conductivity.", "Tunnelling isn't calculated again for the mean values without four-phonon scattering, with one isotope of each element and in grains, but is held at 0.58 W/(m K).", "By the fitted force constants, the lowest optical mode at Γ is 68 cm⁻¹, moving the atoms mostly along c, with 95% of its kinetic energy on Ba (66% on Ba2 and 26% on Ba3); and the lowest mode of the waves that double the cell, at M, is 59 cm⁻¹, with 74% of its kinetic energy on Ba (41% on Ba3 and 27% on Ba1) and 15% on O.", "A separate calculation of its harmonic spectrum, by frozen waves, found no imaginary mode at its own wavevectors."]}, "run_times": {"this_property": ["Drawing of randomly displaced supercells: 3 s on 4 vCPUs (Intel Xeon).", "r²SCAN single point, 78 runs: from 8 s (110 atoms, 2 k-points) to 26 s (110 atoms, 2×2×2 k-mesh) on 16 vCPUs (AMD EPYC), summing to 17 min.", "r²SCAN single point, 18 runs: from 14 s to 23 s (both of those: 66 atoms, 4 k-points) on 4 vCPUs (AMD EPYC), summing to 5.9 min.", "r²SCAN DFPT permittivity and Born charges with their ground state (22 atoms, 4×4×4 k-mesh, further k-points of its own for the field's response): 13 s on 16 vCPUs (AMD EPYC).", "phono3py and FourPhonon, phonon Boltzmann transport with three-phonon scattering and randomly sampled four-phonon processes, after a fit of force constants to given forces (22 atoms, 343 three-phonon q-points): 7.8 min on 16 vCPUs (AMD EPYC).", "Together these used 7.1 vCPU-hours."]}}